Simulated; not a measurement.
{"material": "amorphous SiO₂/largely crystalline HfO₂ with an oxide layer of 50% C and 50% Ca", "family": "dipole layers between amorphous silica and largely crystalline hafnia", "design": {"dopant": "C", "codopant": "Ca", "share": 50}, "added_cations_1e14_per_cm2": {"C": 3.63, "Ca": 3.63}, "method": "Learned potentials made this structure. NEP89 quenched the two films, and PET-MAD relaxed them, and then, with every mass set to 25 u, melted the middle of the stack at 5000 K, held it at 3200 K for 4.5 ps, cooled it to 1400 K in 9 ps and then to 100 K, and relaxed it. r²SCAN at 500 eV (PAW, Γ point, dipole correction) then relaxed it for up to 12 steps, towards 0.12 eV/Å. Atoms tagged 0 stayed where the potentials put them, and those tagged 2 moved as one body. The undoped stacks' and crystalline oxides' values were calculated beforehand in the DFT code, with the same PAW files. A threshold shift is the vacuum step of a blank, which is the same stack with a layer of HfO₂, less this stack's. In trials with C alone, no chain of bonds joined the silica to the hafnia in 12 of 16 cells. The shift of such a cell is that of two separate faces with the oxide between them, and not of a bonded gate stack. About half of the carbon was free CO₂.", "check_against_measurements": "This method missed its check: for six elements, differences between mean shifts were 0.32 V off, where 0.25 was allowed and predicting no change gives 0.44. That supports a large change's direction, and not its size. The other quantities are unchecked. No measured shift was compared for C. No measured shift was compared for Ca.", "limits": "There is no silicon channel, gate metal or fixed charge, and the layer was put at the interface by hand. The potentials have no explicit long-range electrostatics. PET-MAD's energies favour large dipoles more than r²SCAN's do, so it probably exaggerates differences between layers. The slab's free faces can set its gap. The melt's height is fixed by an assumed volume for each oxide, which the added thickness mostly repeats.", "note": "This is one small glass. Its step scatters from glass to glass by 0.6 to 1.2 V, depending on the layer, so only the mean of many is a prediction. A state's shares are as the DFT code divides it among the atoms, and another division would give other shares.", "zero_of_the_shifts": "The blank only adds HfO₂ to HfO₂, which should shift nothing, yet its vacuum step lies 0.26 ± 0.05 V from that of the stack with no layer, for an unknown cause. So the zero of these shifts is unsure by about that much, and those from the blank were mostly more negative than the measured ones.", "threshold_shift_of_all_cells_V": {"mean": -0.777, "standard_error": 0.092, "cells": 124, "mean_from_the_stack_with_no_layer": -0.517}, "r2SCAN": {"vacuum_step_hafnia_less_silica_eV": 0.412, "slab_gap_eV": 3.336, "highest_filled_state_shares": {"Si": 0.0, "O": 0.96, "Hf": 0.04, "Ca": 0.0, "C": 0.0}, "lowest_empty_state_shares": {"Si": 0.17, "O": 0.7, "Hf": 0.01, "Ca": 0.1, "C": 0.02}, "threshold_shift_V": -2.717, "largest_force_left_eV_per_angstrom": 0.159, "dopants": {"C": {"effective_coordination_number": 2.39, "oxygen_bond_angstrom": 1.219, "share_of_its_oxygens_on_Si": 0.2, "share_of_its_oxygens_on_Hf": 0.2}, "Ca": {"effective_coordination_number": 5.07, "oxygen_bond_angstrom": 2.365, "share_of_its_oxygens_on_Si": 0.63, "share_of_its_oxygens_on_Hf": 0.32}}, "Si_O_Si_bridges": 43, "oxygens_on_one_Si": 11, "O_O_bonds": 0}, "structure_from_the_learned_potentials": {"cell_angstrom": [10.5, 10.5, 30.0], "elements": "Si O Si Si Si O O Si O O Si O O O O O Si O Si O O O O Si O Si Si O O O O Si O O O Si Si Si O O O Si Si Si Si O Si O O O O O O Si O O Si O O O O O O O O O Si O O Si O O Hf Hf O O O O Hf O Hf O O O O O O O Hf O O O O Hf Hf O O O Hf Hf O O Hf Hf O O O Hf O O O O O O O Hf Hf O Hf O O O O O O O O Hf O Hf O Hf Hf O O Hf O Hf O Hf O Hf Hf O O O O O Ca Ca C O C O O C C Ca O O O Ca O O", "tags": "00010100000110000111010101100011010000111011011010101100001101001110101121222121112211121121222212212221221122112221221111221112121121122122111111111111111111111111", "positions_angstrom": [[4.517, 4.554, 6.451], [3.075, 4.313, 7.144], [4.161, 9.939, 6.468], [7.19, 7.31, 14.342], [8.043, 7.101, 6.534], [4.309, 0.448, 10.481], [4.951, 3.144, 5.794], [3.866, 0.668, 8.949], [1.1, 3.578, 8.811], [8.564, 9.489, 8.9], [5.426, 1.963, 6.811], [10.205, 0.335, 10.683], [0.643, 2.078, 12.501], [9.339, 2.092, 8.539], [1.422, 2.11, 6.704], [8.844, 5.83, 5.937], [1.598, 0.598, 7.284], [7.345, 7.396, 15.906], [3.737, 10.351, 11.944], [8.274, 8.273, 13.608], [9.036, 8.365, 6.596], [4.597, 3.64, 11.065], [6.899, 2.22, 7.377], [4.95, 4.839, 18.427], [2.257, 0.732, 8.763], [5.545, 4.92, 11.206], [8.814, 9.902, 10.47], [7.51, 6.721, 8.031], [4.508, 1.939, 8.165], [8.569, 0.456, 6.642], [0.207, 7.164, 13.221], [9.687, 8.408, 12.818], [5.689, 4.797, 7.558], [1.446, 5.548, 15.169], [2.621, 10.382, 6.249], [6.006, 6.187, 8.33], [9.541, 4.578, 6.653], [8.461, 1.982, 7.158], [6.864, 4.166, 11.952], [5.934, 5.782, 9.892], [9.28, 8.497, 11.249], [9.264, 9.726, 7.432], [7.627, 4.272, 13.413], [1.39, 6.099, 13.666], [1.624, 3.633, 7.258], [2.124, 0.097, 11.861], [0.549, 0.434, 12.043], [5.227, 0.574, 5.996], [7.486, 5.803, 13.819], [0.638, 4.596, 6.394], [1.145, 4.67, 12.683], [5.017, 7.252, 7.609], [10.434, 9.873, 13.134], [4.334, 7.354, 12.938], [9.304, 4.631, 8.286], [4.519, 5.859, 5.46], [5.155, 7.275, 5.983], [0.322, 10.137, 7.477], [1.948, 6.243, 19.299], [4.1, 8.782, 12.165], [6.736, 7.377, 5.599], [2.85, 6.82, 13.385], [4.384, 8.617, 5.562], [4.37, 9.854, 8.108], [5.531, 7.645, 14.064], [9.915, 3.652, 10.762], [10.445, 3.584, 12.286], [8.979, 3.137, 6.136], [4.928, 6.094, 12.137], [10.008, 3.449, 9.171], [4.362, 0.977, 12.879], [9.16, 3.794, 13.202], [3.606, 2.968, 23.02], [1.634, 4.632, 20.49], [8.849, 1.557, 22.535], [3.608, 1.595, 24.494], [1.859, 4.086, 22.718], [9.112, 8.825, 18.853], [0.107, 2.971, 23.015], [0.061, 0.636, 20.579], [5.407, 9.851, 20.438], [8.805, 3.605, 18.79], [5.354, 1.557, 22.534], [3.604, 6.855, 24.465], [1.824, 1.266, 18.947], [10.448, 5.772, 20.676], [7.474, 2.964, 20.865], [1.861, 9.342, 22.706], [3.356, 7.634, 19.112], [5.282, 8.471, 18.892], [7.106, 4.416, 24.538], [3.622, 4.396, 17.607], [3.603, 4.413, 24.54], [0.109, 8.226, 22.986], [5.354, 5.564, 24.104], [8.855, 4.083, 22.723], [5.462, 3.372, 18.944], [3.612, 9.652, 24.524], [8.859, 0.301, 24.112], [10.393, 7.354, 19.3], [5.354, 4.083, 22.728], [0.108, 4.416, 24.533], [7.109, 8.222, 22.99], [3.655, 2.136, 19.128], [0.106, 6.855, 24.458], [5.352, 6.81, 22.512], [3.597, 8.614, 20.907], [8.708, 4.672, 20.569], [5.364, 9.34, 22.709], [1.858, 6.815, 22.508], [3.939, 1.491, 17.051], [0.126, 6.493, 17.46], [7.104, 1.598, 24.496], [0.11, 9.653, 24.524], [0.108, 1.597, 24.485], [8.882, 10.013, 20.339], [3.61, 8.223, 22.988], [7.104, 6.856, 24.467], [7.242, 2.186, 19.092], [3.751, 0.568, 20.404], [7.032, 0.478, 20.365], [8.896, 1.034, 18.78], [8.85, 6.812, 22.509], [7.113, 9.652, 24.529], [1.204, 3.903, 18.6], [3.23, 3.342, 20.676], [4.565, 5.93, 19.626], [1.858, 5.564, 24.097], [0.144, 8.646, 20.936], [7.104, 2.969, 23.021], [0.089, 3.251, 20.877], [6.576, 6.799, 19.765], [8.856, 5.563, 24.099], [1.968, 9.751, 15.737], [3.562, 3.256, 14.605], [5.361, 0.301, 24.113], [1.862, 1.559, 22.533], [0.012, 2.191, 19.153], [8.859, 9.34, 22.707], [1.862, 0.301, 24.11], [3.256, 7.07, 17.153], [1.809, 10.156, 20.5], [1.869, 5.562, 17.199], [7.048, 8.476, 20.859], [1.78, 2.77, 16.0], [6.953, 5.431, 21.004], [6.93, 2.437, 16.574], [0.151, 0.488, 16.478], [3.044, 2.805, 12.311], [5.313, 8.0, 16.559], [1.06, 10.362, 16.121], [1.764, 8.89, 18.957], [7.439, 3.14, 15.699], [5.243, 10.253, 16.488], [6.189, 5.721, 17.822], [2.702, 2.996, 15.35], [4.879, 0.65, 17.245], [8.47, 5.742, 17.062], [8.486, 6.358, 19.22], [8.42, 3.919, 15.781], [5.44, 0.798, 18.49], [6.18, 1.713, 11.594], [7.599, 0.198, 11.097], [6.872, 3.149, 14.392]]}, "structure_after_r2SCAN": {"cell_angstrom": [10.5, 10.5, 30.0], "elements": "Si O Si Si Si O O Si O O Si O O O O O Si O Si O O O O Si O Si Si O O O O Si O O O Si Si Si O O O Si Si Si Si O Si O O O O O O Si O O Si O O O O O O O O O Si O O Si O O Hf Hf O O O O Hf O Hf O O O O O O O Hf O O O O Hf Hf O O O Hf Hf O O Hf Hf O O O Hf O O O O O O O Hf Hf O Hf O O O O O O O O Hf O Hf O Hf Hf O O Hf O Hf O Hf O Hf Hf O O O O O Ca Ca C O C O O C C Ca O O O Ca O O", "tags": "00010100000110000111010101100011010000111011011010101100001101001110101121222121112211121121222212212221221122112221221111221112121121122122111111111111111111111111", "positions_angstrom": [[4.517, 4.554, 6.451], [3.075, 4.313, 7.144], [4.161, 9.939, 6.468], [6.81, 7.642, 14.295], [8.043, 7.101, 6.534], [4.218, 0.526, 10.499], [4.951, 3.144, 5.794], [3.866, 0.668, 8.949], [1.1, 3.578, 8.811], [8.564, 9.489, 8.9], [5.426, 1.963, 6.811], [10.072, 0.497, 10.682], [0.372, 2.269, 12.599], [9.339, 2.092, 8.539], [1.422, 2.11, 6.704], [8.844, 5.83, 5.937], [1.598, 0.598, 7.284], [6.801, 7.787, 15.856], [3.543, 10.518, 11.935], [7.968, 8.604, 13.644], [9.036, 8.365, 6.596], [4.435, 3.748, 11.159], [6.899, 2.22, 7.377], [4.14, 5.462, 18.337], [2.257, 0.732, 8.763], [5.348, 5.07, 11.23], [8.664, 10.1, 10.426], [7.51, 6.721, 8.031], [4.508, 1.939, 8.165], [8.569, 0.456, 6.642], [-0.126, 7.399, 13.154], [9.381, 8.665, 12.845], [5.689, 4.797, 7.558], [0.905, 5.871, 15.13], [2.621, 10.382, 6.249], [6.006, 6.187, 8.33], [9.541, 4.578, 6.653], [8.461, 1.982, 7.158], [6.7, 4.465, 11.966], [5.795, 5.858, 9.88], [8.988, 8.728, 11.282], [9.264, 9.726, 7.432], [7.377, 4.579, 13.509], [1.027, 6.328, 13.614], [1.624, 3.633, 7.258], [1.954, 0.448, 11.89], [0.348, 0.654, 12.078], [5.227, 0.574, 5.996], [7.163, 6.167, 13.713], [0.638, 4.596, 6.394], [0.845, 4.897, 12.667], [5.017, 7.252, 7.609], [10.202, 10.093, 13.138], [3.983, 7.508, 12.846], [9.304, 4.631, 8.286], [4.519, 5.859, 5.46], [5.155, 7.275, 5.983], [0.322, 10.137, 7.477], [1.162, 6.92, 19.214], [3.698, 8.917, 12.06], [6.736, 7.377, 5.599], [2.525, 6.97, 13.358], [4.384, 8.617, 5.562], [4.37, 9.854, 8.108], [5.164, 7.914, 13.925], [9.814, 3.709, 10.739], [10.191, 3.768, 12.311], [8.979, 3.137, 6.136], [4.59, 6.266, 12.031], [10.008, 3.449, 9.171], [4.233, 1.08, 12.897], [8.885, 4.017, 13.185], [2.761, 3.667, 22.898], [0.806, 5.332, 20.419], [8.004, 2.256, 22.413], [2.763, 2.294, 24.372], [1.013, 4.785, 22.596], [8.286, 9.502, 18.748], [-0.738, 3.67, 22.893], [-0.744, 1.31, 20.487], [4.584, 10.508, 20.324], [7.963, 4.275, 18.654], [4.509, 2.256, 22.412], [2.758, 7.554, 24.343], [0.994, 1.931, 18.821], [9.615, 6.472, 20.528], [6.657, 3.65, 20.754], [1.016, 10.041, 22.584], [2.549, 8.313, 18.949], [4.486, 9.104, 18.776], [6.261, 5.115, 24.416], [2.807, 4.938, 17.563], [2.758, 5.112, 24.418], [-0.736, 8.924, 22.864], [4.509, 6.263, 23.982], [8.009, 4.782, 22.601], [4.68, 3.991, 18.825], [2.767, 10.35, 24.402], [8.014, 1.0, 23.99], [9.566, 8.034, 19.143], [4.509, 4.782, 22.606], [-0.737, 5.115, 24.411], [6.264, 8.921, 22.868], [2.817, 2.805, 19.009], [-0.74, 7.554, 24.336], [4.507, 7.51, 22.39], [2.751, 9.291, 20.76], [7.881, 5.364, 20.471], [4.518, 10.039, 22.587], [1.013, 7.514, 22.386], [3.13, 1.996, 16.963], [-0.665, 7.076, 17.331], [6.258, 2.296, 24.374], [-0.735, 10.352, 24.402], [-0.737, 2.296, 24.363], [8.072, 10.674, 20.253], [2.765, 8.922, 22.866], [6.258, 7.555, 24.345], [6.418, 2.806, 19.045], [2.933, 1.242, 20.276], [6.215, 1.136, 20.309], [8.088, 1.698, 18.696], [8.005, 7.511, 22.387], [6.268, 10.351, 24.407], [0.374, 4.574, 18.507], [2.394, 4.024, 20.537], [3.755, 6.572, 19.505], [1.013, 6.263, 23.975], [-0.678, 9.314, 20.797], [6.258, 3.668, 22.899], [-0.754, 3.956, 20.769], [5.747, 7.456, 19.677], [8.011, 6.262, 23.977], [1.328, 10.157, 15.712], [2.747, 3.479, 14.681], [4.516, 1.0, 23.991], [1.017, 2.258, 22.411], [-0.802, 2.856, 19.08], [8.013, 10.04, 22.585], [1.016, 1.0, 23.988], [2.519, 7.644, 17.032], [0.994, 10.808, 20.375], [1.105, 6.151, 17.154], [6.219, 9.139, 20.741], [0.832, 3.097, 15.938], [6.126, 6.102, 20.921], [6.259, 2.89, 16.404], [-0.653, 0.627, 16.442], [2.865, 2.891, 12.421], [4.712, 8.464, 16.468], [0.34, 10.634, 16.1], [0.942, 9.555, 18.8], [6.73, 3.454, 15.442], [4.444, 10.755, 16.426], [5.36, 6.327, 17.678], [1.814, 3.273, 15.361], [4.089, 1.175, 17.168], [7.724, 6.094, 17.075], [7.642, 7.026, 19.092], [7.65, 4.388, 15.407], [4.678, 1.378, 18.38], [6.065, 1.933, 11.772], [7.442, 0.479, 10.911], [6.357, 3.294, 14.133]]}, "run_times": ["melt and quench of 2 cells with the learned potential PET-MAD, 64 runs (164 atoms): 2,156 to 4,932 s each on 4 vCPUs (AMD EPYC, Intel Xeon).", "r²SCAN relaxation, 125 runs (164 atoms): 141 to 1,114 s each on 16 vCPUs (AMD EPYC, Intel Xeon).", "HSE06 single point, 4 runs (164 atoms): 451 to 696 s each on 16 vCPUs (AMD EPYC)."]}